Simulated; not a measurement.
{"what": "Modifying a surface, as before an etch: added H, on bare NiAl(110)", "coverage": "4 H atoms in the cell, which is 4.3 per nm², or 1/2 for each (1×1) cell of the unreconstructed face", "series": "The coverage changes, through 1, 4, 8, 12, 16 and 24 in the cell.", "method": "Plane-wave PAW DFT in our DFT code, with a smooth cutoff centred on 570 eV, a Γ-centred 3×3 mesh, a dipole correction, and Gaussian smearing of 0.2 eV, extrapolated to zero. Slabs and gases were relaxed in r²SCAN+rVV10. RPBE and rev-vdW-DF2 are single points on the r²SCAN+rVV10 structures and lattice, and of those only rev-vdW-DF2 has dispersion. The cell keeps the untreated lattice, so a modified layer can be strained. Energies have no zero-point, thermal or spin–orbit terms, and none is a barrier. Each slab's energy had a search for lower electronic states, spin-polarised ones included. Each gas is the lowest of a few shapes, in each functional's own lowest spin, which needn't be the measured ground state.", "starting_surface": "Al₃₂Ni₃₂, over 92.4 Å². The slab was cut from the bulk crystal, with 4 atomic layers. The lowest 2 are held at the bulk's places.", "search": "Basin hopping with short anneals, on the learned potentials PET-MAD-XS and PET-MAD-S (1.6), which have no spin, tried 8,386 structures, with the added atoms on the surface, in its bonds and beneath it. The lowest structures with other added elements were also tried here, first on a learned potential. The surface's own atoms could move, but none was added or lost. A structure didn't count if a molecule had come off (but for a hydride that hydrogen bonds hold), if two like added atoms had bonded, if one lay among the held atoms, or if it stood over 6 Å above the starting top. DFT calculated 16 of them and relaxed 4, with PET-MAD-S choosing the optimiser's steps. DFT ranked them without spin, apart from the few that had a search for lower states. The lowest in this cell needn't be the real surface's form, nor one that it can reach.", "known_errors": "This kind's check against measurements passed for structures, and missed for energies and levels. In r²SCAN+rVV10, 25 bond lengths of adatoms on metals, Si and Ge were off by a mean 1.3% (0.03 Å), and the commonest site was right in all 30 layers, though for I on Ni(100) the lowest structure was a rebuilt one, and not the measured overlayer. It overbound H, O, Cl and I on metals by a mean 12% of the bond to the free atom (0.41 eV in 14 cases, against a mark of 8%), and by 28% in the four with a halogen. On those 14, rev-vdW-DF2 erred by 12% and RPBE by 5%. They take the lowest calculated coverage, which can be below the measured one. In r²SCAN+rVV10, eight changes of a work function, ionisation energy or electron affinity were off by a mean 38% (0.51 eV, against a mark of 25%), and 11 of 12 measured signs were right. The largest error was 87% (2.6 eV), for O on diamond, where the search found a rebuilt layer that the real surface needn't have. Against nine measured enthalpies of reactions among main-group gases, the bare electronic energies were off by a mean 2% (0.16 eV) in r²SCAN+rVV10, 8% in RPBE, 5% in rev-vdW-DF2 and 2% in HSE06. Against four of tungsten's fluorides, which also lack spin–orbit coupling, r²SCAN+rVV10 overbound by a mean 7% (0.9 eV). Removal energies haven't been checked against measurements, and aren't etch rates. They can jump by several eV between coverages, with how well the hole heals. Of about 1,600 whose remaining atoms another calculation also reached, a fifth were over 10% lower with the rest in its lowest known form. RPBE's removal energies can be far below the others'. In one test each on Si, TiN and HfO₂, relaxing the slabs in RPBE at its own volume raised them by 1, 5 and 19% (up to 0.65 eV), which closed under a fifth of that difference. A second search, twice as hard and from another seed, ended over 0.05 eV a cell above or below the first in 3 of 78 plain overlayers, and in 33 of 76 rebuilt layers. Those 33 differed by a median 3% of the mean reaction energy (0.04 eV), and four by over 10%. On the same structures and one k-point, VASP differed from our DFT code by a mean 0.7% in both 173 reaction energies (0.01 eV) and 100 removal energies (0.03 eV).", "lowest_structure_in_r²SCAN+rVV10": "The added atoms lie on the surface, and break none of its back bonds.", "reaction_energies_eV (negative is downhill)": [{"reaction": "1/2 H₂(g) → H(surface)", "mean_from_the_starting_surface": {"r²SCAN+rVV10": -0.44, "RPBE": -0.17, "rev-vdW-DF2": -0.3}, "methods_on_its_sign": "they agree", "mean_from_1_to_4_in_the_cell": {"r²SCAN+rVV10": -0.45, "RPBE": -0.17, "rev-vdW-DF2": -0.3}}, {"reaction": "H(g) → H(surface)", "mean_from_the_starting_surface": {"r²SCAN+rVV10": -2.78, "RPBE": -2.46, "rev-vdW-DF2": -2.73}, "methods_on_its_sign": "they agree"}], "taking_off_an_atom": {"about": "The energy to take one atom of the surface into the gas, alone or with ligands from within 5 Å. PET-MAD-S ranked up to 12 unlike atoms that have enough within that reach, mostly with only their own and the nearest others, and DFT relaxed what the easiest of those left behind. That had no further search, so each value is an upper bound on its reaction's energy in this cell. A lone atom was taken from a modified site. Bonds and moves are net changes, since a like atom can drop into the hole. Only these products were tried.", "from_this_surface": [{"leaves_as": "Ni(g)", "its_unpaired_electrons_in_r²SCAN+rVV10": 2, "energy_eV": {"r²SCAN+rVV10": 5.81, "RPBE": 5.09, "rev-vdW-DF2": 5.81}, "methods_on_the_sign": "they agree", "bonds_cut": {"Al–Ni": 6, "Ni–H": 1}, "atoms_tried": 1, "largest_move_of_the_rest_Å": 0.39}, {"leaves_as": "AlH₃(g)", "its_unpaired_electrons_in_r²SCAN+rVV10": 0, "energy_eV": {"r²SCAN+rVV10": 5.55, "RPBE": 4.01, "rev-vdW-DF2": 4.63}, "methods_on_the_sign": "they agree", "bonds_cut": {"Ni–H": 6, "Al–H": 3, "Al–Ni": 6}, "its_ligands": "It had none of its 3 ligands, and took 3 from other atoms.", "atoms_tried": 2, "largest_move_of_the_rest_Å": 0.2}], "from_the_starting_surface": [{"leaves_as": "Ni(g)", "its_unpaired_electrons_in_r²SCAN+rVV10": 2, "energy_eV": {"r²SCAN+rVV10": 5.87, "RPBE": 5.21, "rev-vdW-DF2": 5.91}, "methods_on_the_sign": "they agree", "bonds_cut": {"Al–Ni": 6}, "atoms_tried": 1, "largest_move_of_the_rest_Å": 0.11}]}, "the_modified_layer": {"about": "All in r²SCAN+rVV10, as means over each group. For the surface's own atoms, two numbers are the values before and after the modification. Bonds are judged by distance. A back bond joins two of the starting surface's atoms, other than H and terminal groups, and counts as broken once it's 25% longer or another atom has gone into it. ICOHP (more negative for a stronger covalent bond, and not a bond energy) and the bond order ICOBI come from our DFT code's own, still provisional projection, and compare only between bonds of the same elements. Bader's charges are left out where their basins are in doubt. Löwdin's depend on the projection, and show only trends.", "added_atoms": [{"atoms": "4 H, bonded to 1 Al and 2 Ni", "height_over_those_Å": 0.93, "Bader_charge_e": -0.45, "Löwdin_charge_e": -0.14, "H–Ni": {"length_Å": 1.68, "ICOHP_eV": -1.34, "ICOBI": 0.17}, "H–Al": {"length_Å": 1.998, "ICOHP_eV": -2.28, "ICOBI": 0.31}}], "lowest_and_highest_added_atom_over_the_starting_top_Å": [0.82, 0.82], "mean_distance_to_the_nearest_like_added_atom_Å": {"H": 4.48}, "the_surface's_atoms": [{"atoms": "4 Al, bonded to 1 H of the added atoms", "rise_Å": -0.04, "Bader_charge_e": [1.51, 1.68], "change_of_Löwdin_charge_e": 0.05, "back_bonds_an_atom": {"before": 6.0, "kept": 6.0}, "kept_back_bonds": {"to": "Ni", "length_Å": [2.508, 2.489], "ICOHP_eV": [-1.42, -1.31], "ICOBI": [0.242, 0.217]}}, {"atoms": "8 Ni, bonded to 1 H of the added atoms", "rise_Å": 0.04, "Bader_charge_e": [-1.81, -1.57], "change_of_Löwdin_charge_e": 0.02, "back_bonds_an_atom": {"before": 6.0, "kept": 6.0}, "kept_back_bonds": {"to": "Al", "length_Å": [2.448, 2.462], "ICOHP_eV": [-1.56, -1.44], "ICOBI": [0.263, 0.237]}}], "broken_back_bonds_in_the_cell": 0}, "levels_eV": {"work_function_before_and_after": {"r²SCAN+rVV10": [4.87, 4.64], "RPBE": [4.62, 4.41], "rev-vdW-DF2": [4.89, 4.69]}, "its_change": {"r²SCAN+rVV10": -0.24, "RPBE": -0.21, "rev-vdW-DF2": -0.2}}, "other_structures": {"others_that_r²SCAN+rVV10_relaxed_to_within_0.01_to_0.2_eV_a_cell": 1, "some_with_other_sites_or_bonds (which needn't be the next lowest)": [{"r²SCAN+rVV10_energy_above_this_one_eV_a_cell": 1.14, "added_atoms": "3 H bonded to 1 Al and 2 Ni; 1 H bonded to 2 Ni, with at least one of those over 0.6 Å above it. Broken bonds of the surface's own: 0."}]}, "structure": {"about": "Relaxed in r²SCAN+rVV10, in Cartesian Å, and without its 32 deepest atoms.", "cell": [[11.43, 0.0, 0.0], [-5.715, 8.082, 0.0], [0.0, 0.0, 26.0]], "added": ["H 1.43 7.78 8.96", "H -1.43 4.34 8.96", "H -4.29 7.79 8.96", "H 4.29 4.33 8.96"], "others": ["Al 10.00 1.94 8.11", "Al 7.14 2.10 8.11", "Al 1.43 2.10 8.11", "Al 4.29 1.94 8.11", "Al 4.29 6.14 8.10", "Al 7.14 5.98 8.10", "Al -1.43 6.14 8.10", "Al 1.43 5.98 8.10", "Ni 5.62 4.04 7.98", "Ni 2.77 8.08 7.98", "Ni -5.62 8.08 7.98", "Ni -2.77 4.04 7.98", "Ni 2.95 4.04 7.98", "Ni -2.95 8.08 7.98", "Ni -0.09 4.04 7.98", "Ni 0.09 8.08 7.98", "Al 4.29 0.00 6.06", "Al 10.00 0.00 6.06", "Al 7.14 4.04 6.06", "Al 1.43 4.04 6.06", "Ni 8.57 2.02 6.05", "Ni 0.00 2.02 6.05", "Ni 5.72 2.02 6.05", "Ni 2.86 2.02 6.05", "Ni 0.00 6.06 6.04", "Ni -2.86 6.06 6.04", "Ni 2.86 6.06 6.04", "Ni 5.72 6.06 6.04", "Al 4.29 4.04 6.00", "Al 1.43 0.00 6.00", "Al -1.43 4.04 6.00", "Al 7.14 0.00 6.00"]}, "run_times": ["r²SCAN+rVV10 relaxation of the starting surface in our DFT code, with other functionals' single points (64 atoms): 1,199 s on 16 vCPUs (AMD EPYC).", "r²SCAN+rVV10 relaxations of a gas in our DFT code, with other functionals' single points, 4 runs (1 to 4 atoms): 29 to 468 s each on 8 vCPUs (AMD EPYC).", "relaxations with the treatment undone, on the learned potential PET-MAD-S (1.6): 16 s on 32 vCPUs (Intel Xeon).", "r²SCAN+rVV10 relaxations of the surfaces that products leave behind, in our DFT code, with other functionals' single points, 2 runs (63 to 67 atoms): 755 to 813 s each on 32 vCPUs (AMD EPYC, Intel Xeon).", "basin hopping on the learned potentials PET-MAD-XS and PET-MAD-S (1.6), 2 runs (68 atoms): 445 to 570 s each on 16 vCPUs (AMD EPYC).", "r²SCAN+rVV10 relaxations of a coverage's candidates in our DFT code, with other functionals' single points (68 atoms): 1,455 s on 32 vCPUs (Intel Xeon).", "relaxations with a learned potential, and not DFT (68 atoms): 1 s on one shared H100."]}